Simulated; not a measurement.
{"material": "amorphous Si₉₅P₅ oxide", "family": "silicate glasses and oxynitrides", "design": {"base": "Si", "second": "P", "second_percent": 5, "third": null, "third_percent": 0, "fourth": null, "fourth_percent": 0, "nitrogen": 0}, "nominal_atomic_percent": {"O": 66.94, "P": 1.65, "Si": 31.4}, "method": "One cell of this glass, which learned potentials quenched from the melt and DFT then relaxed. One cell's values scatter about the glass's. Springs kept the hot anions from pairing. So fast a quench leaves more disorder than a real glass has, and the composition may really crystallise or unmix. VASP then calculated the cells in r²SCAN+rVV10 at one k-point, without spin. A cell counts as relaxed if no force is over 0.15 eV/Å. A learned potential proposes how the ions follow a strain or a field, and directions in which it slides are pinned. That can leave one cell's modulus a fifth too high. The moduli are Voigt's averages, an upper bound. Neighbours are counted within 1.32 times the cation's usual distance to its three nearest anions, and their means are over the cations. The mean bond length averages each kind of bond's median. The formation energy is from the elements' crystals and molecules, whose runs had their own cutoff and k-meshes, with no correction. The electrons' responses are plain r²SCAN's. The spectrum is of independent electrons on a finer mesh, with the empty bands raised by HSE06's shift. Tauc's line is fitted where α is 30,000 to 200,000 per cm, and no gap is given where it ends well below the cells' lowest transitions. The index is at 633 nm, from ε∞ in a finite field, with that spectrum's dispersion.", "check_against_measurements": {"summary": "Against measurements on dense films and bulk glasses of oxides and oxynitrides, this method's mean error, and its root-mean-square error in a change, were: density 1% low and 5% (45 cases); Young's modulus 18% low and 21% (29 cases); index 1% high and 3% (34 cases); dielectric constant κ 3% low and 37% (76 cases); Tauc gap 13% low and 23% (31 cases, and 1 with no value). Over amorphous materials of all sorts, they were 1% high and 2% for 50 bond lengths, and 1% high and 13% for 53 coordination numbers. No formation energy or thermal conductivity was compared.", "properties": {"density": {"bar": "met", "least_change_taken_as_resolved": "12%"}, "Young's modulus": {"bar": "missed, with an error in a change of 21% (23% among films), against a bar of 11% and 64% for predicting no change", "least_change_taken_as_resolved": "26%"}, "refractive index": {"bar": "missed, with an error in a change of 4.1% among films, against a bar of 3.5% and 19% for predicting no change", "least_change_taken_as_resolved": "7%"}, "dielectric constant κ": {"bar": "missed, with an error in a change of 37% (45% among films), against a bar of 15% and 90% for predicting no change", "least_change_taken_as_resolved": "57%"}, "Tauc gap": {"bar": "missed, with an error in a change of 23%, against a bar of 9% and 39% for predicting no change", "least_change_taken_as_resolved": "26%"}, "mean bond length": {"bar": "missed, with an error in a change of 2.7% among films, against a bar of 2% and 22% for predicting no change", "least_change_taken_as_resolved": "4%"}, "mean coordination number": {"bar": "missed, with an error in a change of 13% (15% among films), against a bar of 10% and 69% for predicting no change", "least_change_taken_as_resolved": "17%"}}}, "atoms_in_the_cell": {"O": 66, "Si": 33}, "density_g_per_cm3": 2.125, "youngs_modulus_gpa": 53.652, "mean_coordination": 4.03, "mean_bond_length_angstrom": 1.622, "formation_energy_ev_per_atom": -2.948, "static_dielectric_constant": 3.617, "refractive_index": 1.444, "tauc_gap_ev": 7.816, "bulk_modulus_gpa": 30.964, "shear_modulus_gpa": 22.148, "electronic_dielectric_constant": 2.064, "hse06_gap_between_levels_at_gamma_ev": 5.602, "failures": [], "structure_from_the_learned_potential": {"cubic_cell_side_angstrom": 11.575, "positions_angstrom": {"O": [[5.609, 8.354, 9.373], [8.584, 9.98, 4.226], [6.945, 9.817, 2.199], [6.924, 2.728, 1.717], [7.424, 6.684, 3.306], [2.846, 4.073, 4.102], [0.104, 1.242, 0.891], [3.466, 9.421, 8.014], [10.551, 2.994, 8.291], [4.35, 9.594, 5.386], [3.305, 7.141, 9.526], [1.018, 6.76, 1.422], [4.99, 5.395, 3.258], [4.741, 3.565, 0.791], [11.317, 9.786, 8.455], [1.94, 8.715, 5.846], [3.574, 0.316, 4.402], [6.857, 3.648, 10.764], [1.223, 8.833, 3.274], [1.827, 5.522, 10.832], [9.108, 3.086, 6.129], [0.548, 4.009, 0.906], [9.451, 5.204, 7.67], [7.429, 4.951, 5.195], [3.342, 3.163, 10.223], [10.198, 7.499, 8.498], [11.247, 6.406, 6.304], [9.601, 5.308, 4.513], [5.244, 4.178, 8.684], [2.512, 0.196, 6.866], [2.838, 4.976, 1.653], [0.347, 4.196, 4.962], [4.68, 1.163, 11.392], [8.704, 3.017, 3.527], [6.153, 11.151, 4.31], [8.076, 0.575, 2.852], [7.656, 9.249, 10.973], [9.292, 2.033, 1.039], [10.323, 8.88, 10.718], [4.272, 7.473, 6.994], [1.001, 7.739, 9.666], [2.724, 5.084, 8.449], [5.179, 9.418, 0.232], [1.705, 2.0, 5.31], [8.957, 10.626, 9.261], [7.815, 3.31, 8.388], [6.646, 5.322, 1.219], [1.12, 1.433, 8.777], [5.916, 10.899, 9.848], [9.167, 9.919, 6.772], [10.441, 1.356, 10.219], [0.894, 2.558, 2.986], [2.505, 2.16, 0.946], [0.425, 5.584, 8.661], [10.936, 9.063, 5.08], [1.121, 11.008, 4.771], [4.407, 9.949, 2.757], [3.565, 0.426, 9.2], [10.451, 0.514, 7.677], [3.274, 2.6, 7.731], [5.433, 7.616, 2.001], [8.672, 7.639, 5.422], [5.922, 1.73, 9.136], [0.06, 6.572, 3.736], [2.684, 6.682, 3.547], [9.525, 11.108, 0.25]], "Si": [[2.606, 1.181, 8.152], [9.976, 10.583, 8.009], [3.38, 5.266, 3.143], [6.105, 6.238, 2.431], [6.313, 3.819, 0.694], [4.202, 8.035, 8.591], [5.007, 0.632, 9.885], [9.211, 3.618, 7.688], [8.644, 3.887, 4.848], [3.63, 3.834, 8.751], [10.235, 1.003, 0.197], [4.605, 10.658, 4.212], [8.168, 6.329, 4.667], [11.191, 8.443, 9.396], [0.995, 2.505, 1.379], [1.517, 5.336, 0.77], [11.094, 1.552, 8.755], [1.486, 3.224, 4.315], [6.11, 9.434, 10.473], [2.233, 0.483, 5.313], [10.767, 6.142, 7.852], [3.782, 2.505, 0.045], [7.448, 10.776, 3.403], [5.485, 9.216, 1.788], [3.451, 8.824, 6.484], [8.259, 2.055, 2.269], [9.103, 9.953, 10.731], [0.917, 9.406, 4.779], [1.29, 7.258, 2.934], [1.856, 6.245, 9.375], [6.449, 3.245, 9.237], [9.357, 9.162, 5.375], [11.234, 5.632, 4.93]]}}, "structure_relaxed_by_dft": {"cubic_cell_side_angstrom": 11.572, "positions_angstrom": {"O": [[5.614, 8.358, 9.34], [8.548, 9.969, 4.242], [6.926, 9.813, 2.194], [6.907, 2.716, 1.699], [7.4, 6.678, 3.345], [2.834, 4.083, 4.154], [0.102, 1.237, 0.903], [3.452, 9.424, 8.013], [10.575, 3.005, 8.295], [4.292, 9.594, 5.364], [3.313, 7.141, 9.523], [1.024, 6.762, 1.404], [4.976, 5.386, 3.271], [4.731, 3.588, 0.783], [11.327, 9.794, 8.467], [1.897, 8.702, 5.86], [3.54, 0.323, 4.382], [6.849, 3.676, 10.756], [1.21, 8.829, 3.275], [1.86, 5.502, 10.835], [9.124, 3.073, 6.127], [0.534, 4.002, 0.889], [9.48, 5.207, 7.634], [7.428, 4.943, 5.235], [3.374, 3.153, 10.189], [10.219, 7.506, 8.472], [11.282, 6.413, 6.286], [9.59, 5.308, 4.522], [5.265, 4.171, 8.643], [2.519, 0.185, 6.86], [2.807, 4.946, 1.69], [0.311, 4.179, 4.949], [4.699, 1.172, 11.386], [8.677, 3.028, 3.522], [6.12, 11.142, 4.304], [8.058, 0.575, 2.863], [7.658, 9.236, 10.962], [9.285, 2.026, 1.045], [10.321, 8.866, 10.712], [4.236, 7.472, 6.979], [1.01, 7.728, 9.674], [2.746, 5.088, 8.435], [5.178, 9.396, 0.213], [1.67, 1.991, 5.326], [8.97, 10.63, 9.268], [7.843, 3.327, 8.392], [6.652, 5.322, 1.243], [1.141, 1.431, 8.783], [5.932, 10.895, 9.845], [9.175, 9.927, 6.78], [10.454, 1.359, 10.224], [0.932, 2.562, 2.979], [2.501, 2.164, 0.906], [0.44, 5.583, 8.659], [10.907, 9.043, 5.064], [1.094, 10.999, 4.785], [4.383, 9.949, 2.733], [3.598, 0.436, 9.181], [10.465, 0.526, 7.681], [3.285, 2.595, 7.702], [5.417, 7.609, 2.008], [8.663, 7.633, 5.456], [5.961, 1.734, 9.14], [0.05, 6.553, 3.707], [2.672, 6.686, 3.553], [9.527, 11.1, 0.254]], "Si": [[2.62, 1.177, 8.14], [9.986, 10.593, 8.011], [3.365, 5.26, 3.171], [6.095, 6.236, 2.452], [6.308, 3.83, 0.694], [4.197, 8.035, 8.575], [5.034, 0.639, 9.88], [9.236, 3.622, 7.68], [8.634, 3.877, 4.857], [3.65, 3.831, 8.719], [10.233, 1.001, 0.204], [4.571, 10.658, 4.19], [8.157, 6.326, 4.697], [11.202, 8.442, 9.394], [0.999, 2.504, 1.372], [1.515, 5.325, 0.771], [11.111, 1.562, 8.762], [1.475, 3.221, 4.333], [6.115, 9.424, 10.456], [2.209, 0.48, 5.312], [10.791, 6.147, 7.831], [3.793, 2.514, 0.031], [7.425, 10.769, 3.406], [5.469, 9.207, 1.777], [3.413, 8.826, 6.477], [8.24, 2.052, 2.269], [9.106, 9.945, 10.734], [0.888, 9.396, 4.778], [1.282, 7.258, 2.921], [1.872, 6.234, 9.38], [6.471, 3.258, 9.228], [9.335, 9.157, 5.385], [11.225, 5.629, 4.917]]}}, "run_times": ["melt and quench on the learned potential PET-MAD-S 1.6 (with VASP's single points, to correct its pressure), 5 runs (100 atoms): 3,804 to 7,170 s each on 4 vCPUs (AMD EPYC, Intel Xeon).", "r²SCAN+rVV10 relaxation in VASP, 6 runs (99 to 100 atoms): 264 to 518 s each on 16 vCPUs (AMD EPYC, Intel Xeon).", "r²SCAN response to a field in VASP, 4 runs (99 to 100 atoms): 648 to 1,640 s each on 16 vCPUs (AMD EPYC, Intel Xeon).", "r²SCAN response to a field in VASP (again, by damped steps, as the Born charges had missed their sum rule), 3 runs (99 to 100 atoms): 915 to 2,924 s each on 16 vCPUs (AMD EPYC, Intel Xeon).", "r²SCAN+rVV10 force constants in VASP, 4 runs (99 to 100 atoms): 518 to 717 s each on 16 vCPUs (AMD EPYC, Intel Xeon).", "r²SCAN+rVV10 elastic constants in VASP, 6 runs (99 to 100 atoms): 817 to 1,442 s each on 16 vCPUs (AMD EPYC).", "HSE06 levels in VASP, 4 runs (99 to 100 atoms): 117 to 160 s each on 16 vCPUs (AMD EPYC).", "r²SCAN optical spectrum in VASP, 4 runs (99 to 100 atoms): 417 to 1,061 s each on 16 vCPUs (AMD EPYC).", "melt and quench on the learned potential PET-MAD-S 1.6 (99 atoms): 6,777 s on 4 vCPUs (AMD EPYC)."]}